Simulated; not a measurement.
{"material": "amorphous B₆₅C₂₅H₁₀ at 1.639 g/cm³", "family": "covalent amorphous films", "design": {"base": "B", "second": "H", "second_percent": 10, "third": "C", "third_percent": 25, "fourth": null, "fourth_percent": 0, "packing": 64}, "nominal_atomic_percent": {"B": 65.0, "C": 25.0, "H": 10.0}, "method": "One cell of this glass, which learned potentials quenched from the melt and DFT then relaxed. One cell's values scatter about the glass's. Springs hindered gas molecules from forming while it was hot, and where there is Si they also hinder any O from bonding to C or H. The density is an input. So fast a quench leaves far more dangling bonds than a real film has, and the composition may really crystallise or unmix. VASP then calculated the cells in r²SCAN+rVV10 at one k-point, without spin. A cell counts as relaxed if no force is over 0.15 eV/Å. A learned potential proposes how the ions follow a strain or a field, and directions in which it slides are pinned. That can leave one cell's modulus a fifth too high. The moduli are Voigt's averages, an upper bound. Neighbours are counted within 0.4 Å of the sum of their covalent radii but not across four-membered rings, and their means are over the atoms other than hydrogen. The mean bond length averages each kind of bond's median, and leaves out bonds to hydrogen. The formation energy is from the elements' crystals and molecules, whose runs had their own cutoff and k-meshes, with no correction. The electrons' responses are plain r²SCAN's. The spectrum is of independent electrons on a finer mesh, with the empty bands raised by HSE06's shift. The index is at 633 nm, from ε∞ in a finite field, with that spectrum's dispersion. A defect's absorption can pull a cell's index below √ε∞.", "check_against_measurements": {"summary": "Against measurements on deposited films, at their measured densities, this method's mean error, and its root-mean-square error in a change, were: Young's modulus 15% high and 31% (9 cases, and 4 with no value); index 31% high and 76% (10 cases, and 7 with no value); dielectric constant κ 4% low and 23% (13 cases, and 1 with no value). Over amorphous materials of all sorts, they were 1% high and 2% for 50 bond lengths, and 1% high and 13% for 53 coordination numbers. The index did no better than predicting no change. No formation energy or thermal conductivity was compared.", "properties": {"Young's modulus": {"bar": "missed, with an error in a change of 31%, against a bar of 22% and 143% for predicting no change", "least_change_taken_as_resolved": "37%"}, "dielectric constant κ": {"bar": "missed, with an error in a change of 23%, against a bar of 15% and 40% for predicting no change", "least_change_taken_as_resolved": "27%"}, "mean bond length": {"bar": "missed, with an error in a change of 2.7% among films, against a bar of 2% and 22% for predicting no change", "least_change_taken_as_resolved": "4%"}, "mean coordination number": {"bar": "missed, with an error in a change of 13% (15% among films), against a bar of 10% and 69% for predicting no change", "least_change_taken_as_resolved": "17%"}}, "failed": {"refractive index": "an error in a change of 76%, against a bar of 3.5% and 18% for predicting no change"}}, "atoms_in_the_cell": {"B": 71, "C": 27, "H": 11}, "density_g_per_cm3": 1.639, "youngs_modulus_gpa": 148.998, "mean_coordination": 4.663, "mean_bond_length_angstrom": 1.71, "formation_energy_ev_per_atom": 0.316, "pressure_gpa": -2.532, "bulk_modulus_gpa": 83.536, "shear_modulus_gpa": 61.941, "hse06_gap_between_levels_at_gamma_ev": 0.635, "failures": ["It gave no response to a field. The electrons didn't reach self-consistency."], "structure_from_the_learned_potential": {"cubic_cell_side_angstrom": 10.377, "positions_angstrom": {"B": [[2.43, 5.514, 0.62], [9.171, 3.364, 6.191], [4.131, 4.256, 5.658], [3.285, 1.775, 5.185], [6.861, 8.035, 8.983], [0.209, 8.558, 2.649], [9.325, 5.673, 3.803], [8.644, 1.893, 1.194], [9.428, 3.442, 7.894], [5.406, 3.279, 4.777], [6.549, 9.382, 3.46], [6.276, 0.733, 2.606], [5.928, 7.114, 7.917], [4.996, 1.593, 4.982], [9.06, 4.549, 10.292], [7.604, 1.804, 10.161], [9.675, 6.502, 5.382], [5.998, 5.529, 7.099], [9.752, 3.103, 0.84], [9.343, 1.888, 9.951], [8.516, 6.136, 0.528], [2.87, 3.477, 4.445], [7.876, 6.34, 3.082], [6.05, 4.188, 8.34], [1.831, 3.497, 7.071], [0.368, 2.716, 7.031], [6.658, 8.519, 7.264], [2.523, 7.42, 2.547], [6.937, 6.721, 4.404], [0.586, 3.132, 4.364], [8.597, 6.102, 6.647], [6.922, 5.703, 8.544], [4.326, 4.268, 3.9], [6.325, 7.696, 3.125], [8.849, 7.353, 4.096], [8.001, 9.922, 7.332], [5.071, 5.738, 1.539], [8.105, 0.976, 2.509], [8.247, 6.932, 9.184], [7.994, 7.772, 0.209], [7.174, 6.269, 1.57], [7.334, 9.819, 4.912], [0.754, 5.038, 9.047], [8.052, 0.939, 4.454], [6.767, 2.46, 8.504], [8.779, 1.6, 5.791], [8.365, 9.827, 3.47], [6.108, 8.1, 0.485], [8.056, 3.341, 0.642], [5.966, 1.254, 10.202], [10.336, 0.999, 6.685], [10.257, 2.25, 5.464], [8.152, 2.337, 7.453], [4.524, 2.695, 6.282], [7.077, 10.237, 9.963], [9.68, 1.781, 8.271], [7.127, 5.806, 5.801], [8.779, 4.871, 5.444], [4.513, 4.552, 7.492], [6.189, 0.589, 4.395], [5.097, 2.721, 7.895], [5.532, 0.009, 8.816], [6.884, 3.546, 4.006], [4.191, 2.472, 3.69], [4.77, 6.867, 3.175], [7.388, 9.844, 2.058], [8.073, 7.417, 5.693], [10.216, 5.474, 1.055], [7.134, 1.963, 3.527], [7.311, 4.834, 0.429], [7.597, 5.03, 4.157]], "C": [[4.684, 1.846, 2.304], [4.465, 9.233, 9.072], [3.685, 7.901, 3.516], [5.249, 7.957, 9.431], [8.805, 0.873, 7.232], [2.962, 3.14, 6.016], [1.475, 5.104, 2.941], [5.269, 1.422, 1.258], [2.671, 5.773, 2.275], [6.996, 9.613, 8.508], [1.018, 5.538, 0.094], [3.581, 5.158, 9.957], [1.977, 4.562, 8.152], [7.654, 8.912, 6.161], [7.349, 9.153, 0.684], [5.378, 1.529, 8.698], [1.521, 8.498, 2.121], [6.126, 4.916, 9.77], [9.337, 8.635, 3.386], [0.113, 5.63, 2.638], [4.882, 5.222, 0.064], [3.303, 4.792, 8.562], [5.775, 7.144, 1.691], [4.198, 5.404, 2.83], [9.519, 4.742, 8.753], [8.659, 5.879, 8.191], [1.556, 4.016, 3.796]], "H": [[3.921, 8.962, 3.482], [1.951, 9.48, 1.89], [4.632, 7.086, 9.632], [0.422, 6.815, 5.638], [3.294, 7.678, 4.519], [3.843, 9.05, 8.19], [0.64, 0.027, 6.612], [3.78, 9.49, 9.887], [0.349, 3.139, 1.515], [2.551, 0.844, 5.274], [0.254, 6.715, 2.495]]}}, "structure_relaxed_by_dft": {"cubic_cell_side_angstrom": 10.377, "positions_angstrom": {"B": [[2.452, 5.498, 0.56], [9.506, 3.486, 6.105], [4.099, 4.247, 5.654], [3.255, 1.72, 5.212], [6.508, 7.889, 8.785], [0.338, 8.613, 2.761], [9.441, 5.677, 3.749], [8.702, 1.869, 1.175], [9.387, 3.516, 7.872], [5.406, 3.24, 4.707], [6.501, 9.415, 3.428], [6.313, 0.719, 2.54], [5.915, 6.997, 7.455], [4.943, 1.565, 4.925], [9.06, 4.644, 10.314], [7.629, 1.792, 10.064], [9.785, 6.62, 5.306], [6.111, 5.446, 6.954], [9.747, 3.149, 0.808], [9.318, 1.787, 9.91], [8.456, 6.164, 0.814], [2.825, 3.485, 4.488], [8.055, 6.227, 2.947], [5.992, 4.224, 8.224], [1.868, 3.483, 7.098], [0.417, 2.658, 7.178], [6.539, 8.614, 7.192], [2.596, 7.28, 2.578], [7.107, 6.806, 4.304], [0.389, 3.486, 4.712], [8.724, 6.187, 6.584], [6.848, 5.904, 8.493], [4.306, 4.22, 3.875], [6.134, 7.763, 3.325], [8.843, 7.371, 3.976], [7.892, 9.979, 7.325], [5.149, 5.569, 1.502], [8.164, 0.954, 2.464], [8.153, 7.052, 9.067], [8.138, 7.777, 0.182], [6.992, 5.887, 1.69], [7.337, 9.836, 4.87], [0.757, 5.138, 9.017], [8.043, 0.973, 4.444], [6.511, 2.486, 8.695], [8.831, 1.547, 5.785], [8.365, 9.797, 3.409], [6.045, 8.096, 0.648], [8.113, 3.321, 0.592], [5.986, 1.209, 10.239], [10.258, 0.981, 6.766], [10.319, 2.148, 5.503], [8.163, 2.258, 8.23], [4.502, 2.568, 6.25], [6.952, 10.138, 9.926], [9.806, 1.806, 8.331], [7.263, 5.816, 5.698], [9.065, 4.967, 5.373], [4.42, 4.936, 7.255], [6.183, 0.634, 4.316], [5.049, 2.583, 7.809], [5.419, 0.011, 9.003], [6.88, 3.541, 3.924], [4.149, 2.442, 3.647], [4.712, 6.736, 2.948], [7.391, 9.814, 2.008], [8.141, 7.478, 5.622], [10.263, 5.57, 1.051], [7.162, 1.984, 3.443], [7.277, 4.809, 0.388], [7.704, 4.989, 4.081]], "C": [[4.604, 1.833, 2.271], [4.369, 9.275, 9.332], [3.742, 7.777, 3.588], [5.174, 8.025, 9.718], [8.591, 1.006, 7.26], [2.972, 3.105, 6.038], [1.524, 5.074, 2.962], [5.305, 1.396, 1.306], [2.712, 5.657, 2.214], [6.844, 9.551, 8.443], [1.031, 5.624, 0.05], [3.606, 5.178, 9.892], [1.975, 4.658, 8.097], [7.627, 8.94, 6.127], [7.362, 9.064, 0.651], [5.275, 1.502, 8.754], [1.65, 8.434, 2.242], [6.149, 4.978, 9.646], [9.395, 8.679, 3.341], [0.198, 5.624, 2.612], [4.894, 5.227, 10.373], [3.319, 4.931, 8.461], [5.805, 7.07, 1.816], [4.185, 5.276, 2.748], [9.497, 4.842, 8.77], [8.708, 5.994, 8.156], [1.522, 4.121, 3.956]], "H": [[3.878, 8.855, 3.615], [2.145, 9.333, 1.856], [4.525, 7.162, 9.734], [0.536, 6.971, 5.484], [3.43, 7.401, 4.572], [3.726, 9.048, 8.472], [0.46, 10.318, 6.766], [3.697, 9.568, 10.15], [0.346, 3.187, 1.474], [2.518, 0.794, 5.33], [0.354, 6.715, 2.472]]}}, "run_times": ["melt and quenches on learned NEPs in LAMMPS, and an anneal on PET-MAD-S 1.6, 6 runs (109 to 110 atoms): 2,953 to 3,352 s each on 4 vCPUs (Intel Xeon).", "r²SCAN+rVV10 relaxation in VASP, 6 runs (109 to 110 atoms): 1,180 to 1,586 s each on 16 vCPUs (AMD EPYC, Intel Xeon).", "r²SCAN response to a field in VASP, with no result, 3 runs: 3,378 to 11,169 s each on 16 vCPUs (AMD EPYC).", "r²SCAN+rVV10 elastic constants in VASP, 6 runs (109 to 110 atoms): 733 to 2,104 s each on 16 vCPUs (AMD EPYC, Intel Xeon).", "HSE06 levels in VASP, 4 runs (109 to 110 atoms): 79 to 123 s each on 16 vCPUs (AMD EPYC).", "r²SCAN optical spectrum in VASP, 4 runs (109 to 110 atoms): 219 to 485 s each on 16 vCPUs (AMD EPYC, Intel Xeon).", "r²SCAN response to a field in VASP (110 atoms): 1,431 s on 16 vCPUs (Intel Xeon).", "a step, with no result: 289 s on 16 vCPUs (Intel Xeon)."]}